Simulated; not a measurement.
{"formula": "Rb3CaV2F9", "space_group": "P-3m1", "property": "band gap", "method": {"name": "HSE06, without phonons or spin–orbit coupling", "program": "dft", "known_error": "In our tests on 44 magnetic insulators of 3d metals, HSE06 missed the measured gap, mostly an edge of absorption, by 0.7 eV on average, and was usually too wide."}, "notes": ["Excitations within a partly filled d shell can absorb light far below this gap.", "The remaining notes are on the crystal's structure and ground state.", "r²SCAN+U can choose the wrong magnetic order, or give one to a crystal that really has none."], "structure": {"cell": {"a": 6.034, "c": 7.403}, "sites": [["Rb", "1a", 0, 0, 0], ["Rb", "2d", "1/3", "2/3", 0.3269], ["Ca", "1b", 0, 0, 0.5], ["V", "2d", "1/3", "2/3", 0.8396], ["F", "3e", 0.5, 0, 0], ["F", "6i", 0.1724, 0.8276, 0.6755]], "relaxed_in": "r²SCAN+U (U = 1 eV on V)", "starting_structure": "a calculated one from the Alexandria database"}, "values": {"band_gap_eV": 3.78, "gap_type": "indirect", "valence_top_at": "L", "conduction_bottom_at": "Γ", "least_direct_gap_eV": 3.86, "least_direct_gap_at": "Γ", "sizes_of_the_largest_moments_within_atomic_spheres_μB": {"V": 2.27}}, "ground_state": {"method": "r²SCAN+U", "program": "dft", "energy_above_hull_meV_per_atom": 1, "band_gap_eV": 2.92, "magnetic_order": "antiferromagnetic"}, "run_times": {"this_property": ["HSE06 single point with band energies (15 atoms, 36 k-points, bands at 3 k-points, spin-polarised): 58 s on 16 vCPUs (Intel Xeon)."]}}